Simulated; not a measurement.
{"material": "In₀.₃₇₅Al₀.₆₂₅N/In₀.₁₈₇₅Ga₀.₈₁₂₅N on GaN(0001)", "family": "junctions of wurtzite nitrides and oxides", "design": {"substrate": "GaN", "face": "0001", "first": "In0.375Al0.625N", "second": "In0.1875Ga0.8125N"}, "junction": "In₀.₃₇₅Al₀.₆₂₅N/In₀.₁₈₇₅Ga₀.₈₁₂₅N on GaN(0001)", "substrate": "GaN", "face": "0001", "method": "VASP 6.6.1, with our DFT code for larger cells. Each layer is strained to the substrate's lattice and relaxed in r²SCAN+rVV10. Its band edges are HSE06's, plus the shift that spin–orbit coupling gives the valence edge in r²SCAN. In the second layer, the runs without and with the coupling were repeated with a tighter solver, and the shift is from those. A superlattice of the two, relaxed in r²SCAN, lines them up. An alloy's conduction edge is the centre of its lowest unfolded valley. For both layers, our DFT code then relaxed the small cell and several random ones of 256 atoms in r²SCAN+rVV10, under the same strain, and calculated their levels in HSE06. The random cells' mean edges take the place of the small cell's. They are lined up with that cell by the mean potential at their atoms. The two programs' energies are matched at the small cell's highest filled and lowest empty levels, and our DFT code's unfolded weights are scaled to match VASP's in the small cell. The superlattice, the spin–orbit shift and the structures that are shown are the small cell's.", "check_against_measurements": {"summary": "Against ten measured wurtzite junctions, all with GaN or ZnO as one side, changes in the barrier for holes were worse than predicting none. That comes from ScAlN on GaN, which missed a second-hand value (Jin et al., 2020, as quoted by Lonergan et al., 2026) by 0.79 eV. Our DFT code gives the same barrier within 0.01, and the cause is unchecked. Scandium was left out of these rules after that was seen. The other nine missed by 0.07 on average, where their measured barriers average only 0.11 and none is over 0.25, so they miss the bar too. Of four barriers for electrons, two came out at about half the measured value, and one at over twice it. Larger barriers are unchecked, and the gaps weren't scored.", "properties": {"barrier for electrons": {"bar": "missed, with only four measured junctions against the six needed, which were 0.18 eV off on barriers that average 0.33", "least_change_taken_as_resolved": "0.35 eV"}, "barrier for holes": {"bar": "missed, with an error in a change of 0.25 eV, or 0.09 without one junction with scandium, where predicting no change has 0.17 and the bar is half of that", "least_change_taken_as_resolved": "0.35 eV"}}, "failed": {"barrier for holes, counting one junction with scandium, which was then left out of the family": "an error in a change of 0.25 eV, against a bar of 0.09 and 0.17 for predicting no change"}}, "limits": "The atoms are at rest and the interfaces abrupt. Each layer is taken as coherent and uniform, whether or not it could be grown so. This method's gaps are mostly too small, by up to about 0.3 eV in cubic III–V compounds, 0.5 in cubic II–VI ones and 0.9 in ZnO, so it can close a narrow gap that is really open. On this polar face the layers' polarisation gives them fields. The barriers are the steps at the interfaces, without those. In both layers, the small cell lines indium up in a chain, which tends to lift and split its top valence levels. That is why the edges are from larger cells. The splitting and the structures that are shown, the superlattice's too, have the chain, and aren't the random alloy's. The random cells' standard errors are only from the scatter between them, and their edges aren't known to have converged with their size. In the first layer, the highest level of some random cells is a tail state with little of Γ's weight, and their band itself lies lower. The line-up is the mean over two cuts of the alloy's cell, of which the first is shown. The check against measurements was made without the larger cells or the tighter solver, so it doesn't test those steps.", "definition": "A barrier is the step in energy that a carrier meets in passing from the first layer into the second, as the mean of the superlattice's two interfaces. For electrons it is the second layer's conduction edge less the first's, and for holes the first layer's valence edge less the second's.", "barriers_eV": {"HSE06": {"electrons": -0.071, "holes": -0.29}, "HSE06 with spin–orbit coupling": {"electrons": -0.071, "holes": -0.293}}, "alignment_as_calculated": "of type I, with both carriers in the second layer, though its smaller barrier is near enough to zero for the method's error to change the type", "fields_along_0001_in_the_superlattices_layers_MV_per_cm": [-0.3, -1.1], "first_layer": {"material": "In0.375Al0.625N", "cell": "one special quasirandom structure of 32 atoms, and 12 random cells of 256 for its edges", "unstrained_a_by_Vegards_law_A": 3.267, "mean_strain_in_plane_percent": -2.6, "strain_along_growth_axis_percent": 2.07, "mean_tensile_stress_in_plane_GPa": -9.8, "mean_bond_lengths_A": {"Al–N": 1.901, "In–N": 2.098}, "band_gap_eV": {"HSE06": 2.877, "HSE06 with spin–orbit coupling": 2.882}, "standard_errors_of_the_random_cells_mean_eV": {"valence_edge": 0.026, "conduction_edge": 0.007, "gap": 0.031}, "small_cells_HSE06_valleys_above_its_own_conduction_edge_eV": {"Γ": [0.0], "U": [2.12, 2.1, 2.11], "K": [2.55], "M": [2.95, 2.96, 3.04]}, "small_cells_r2SCAN_splitting_of_top_two_valence_bands_by_strain_and_its_low_symmetry_eV": 0.041, "small_cells_own_highest_level_above_the_valence_edge_eV": 0.135, "structure_before_relaxing": {"cell_A": [[6.364, 0.0, 0.0], [-3.182, 5.511, 0.0], [0.0, 0.0, 10.665]], "symbols": ["In", "N", "Al", "N", "Al", "N", "In", "N", "Al", "N", "In", "N", "Al", "N", "Al", "N", "Al", "N", "Al", "N", "Al", "N", "In", "N", "Al", "N", "Al", "N", "In", "N", "In", "N"], "positions_A": [[0.0, 1.837, 1.333], [0.0, 1.837, 3.333], [1.591, 0.919, 4.0], [1.591, 0.919, 0.667], [0.0, 1.837, 6.666], [0.0, 1.837, 8.666], [1.591, 0.919, 9.332], [1.591, 0.919, 5.999], [-1.591, 4.593, 1.333], [-1.591, 4.593, 3.333], [0.0, 3.674, 4.0], [0.0, 3.674, 0.667], [-1.591, 4.593, 6.666], [-1.591, 4.593, 8.666], [0.0, 3.674, 9.332], [0.0, 3.674, 5.999], [3.182, 1.837, 1.333], [3.182, 1.837, 3.333], [4.773, 0.919, 4.0], [4.773, 0.919, 0.667], [3.182, 1.837, 6.666], [3.182, 1.837, 8.666], [4.773, 0.919, 9.332], [4.773, 0.919, 5.999], [1.591, 4.593, 1.333], [1.591, 4.593, 3.333], [3.182, 3.674, 4.0], [3.182, 3.674, 0.667], [1.591, 4.593, 6.666], [1.591, 4.593, 8.666], [3.182, 3.674, 9.332], [3.182, 3.674, 5.999]]}, "structure_after_relaxing": {"cell_A": [[6.364, 0.0, 0.0], [-3.182, 5.511, 0.0], [0.0, 0.0, 10.716]], "symbols": ["In", "N", "Al", "N", "Al", "N", "In", "N", "Al", "N", "In", "N", "Al", "N", "Al", "N", "Al", "N", "Al", "N", "Al", "N", "In", "N", "Al", "N", "Al", "N", "In", "N", "In", "N"], "positions_A": [[0.008, 1.855, 1.42], [0.012, 1.689, 3.514], [1.591, 0.891, 4.064], [1.73, 0.857, 0.769], [-0.011, 1.829, 6.64], [-0.012, 1.976, 8.561], [1.614, 0.923, 9.341], [1.591, 0.894, 5.998], [-1.586, 4.609, 1.392], [-1.698, 4.679, 3.277], [-0.011, 3.7, 4.064], [-0.028, 3.817, 0.605], [-1.595, 4.57, 6.647], [-1.496, 4.513, 8.54], [-0.036, 3.678, 9.337], [-0.107, 3.606, 6.138], [3.167, 1.819, 1.497], [3.17, 1.823, 3.412], [4.774, 0.91, 4.026], [4.624, 0.866, 0.835], [3.201, 1.847, 6.518], [3.184, 1.871, 8.37], [4.736, 0.965, 9.425], [4.786, 1.03, 5.917], [1.562, 4.599, 1.389], [1.7, 4.663, 3.299], [3.199, 3.689, 3.95], [3.177, 3.654, 0.922], [1.639, 4.585, 6.715], [1.485, 4.517, 8.807], [3.218, 3.635, 9.487], [3.321, 3.622, 5.854]]}}, "second_layer": {"material": "In0.1875Ga0.8125N", "cell": "one special quasirandom structure of 32 atoms, and 6 random cells of 256 for its edges", "unstrained_a_by_Vegards_law_A": 3.25, "mean_strain_in_plane_percent": -2.09, "strain_along_growth_axis_percent": 1.33, "mean_tensile_stress_in_plane_GPa": -8.6, "mean_bond_lengths_A": {"Ga–N": 1.942, "In–N": 2.092}, "band_gap_eV": {"HSE06": 2.515, "HSE06 with spin–orbit coupling": 2.517}, "standard_errors_of_the_random_cells_mean_eV": {"valence_edge": 0.007, "conduction_edge": 0.005, "gap": 0.012}, "small_cells_HSE06_valleys_above_its_own_conduction_edge_eV": {"Γ": [0.0], "U": [2.42, 2.39, 2.42], "K": [3.28], "M": [3.66, 3.71, 3.66]}, "small_cells_r2SCAN_splitting_of_top_two_valence_bands_by_strain_and_its_low_symmetry_eV": 0.085, "small_cells_own_highest_level_above_the_valence_edge_eV": 0.098, "structure_before_relaxing": {"cell_A": [[6.364, 0.0, 0.0], [-3.182, 5.511, 0.0], [0.0, 0.0, 10.697]], "symbols": ["In", "N", "Ga", "N", "Ga", "N", "Ga", "N", "Ga", "N", "Ga", "N", "Ga", "N", "Ga", "N", "In", "N", "Ga", "N", "Ga", "N", "Ga", "N", "Ga", "N", "In", "N", "Ga", "N", "Ga", "N"], "positions_A": [[0.0, 1.837, 1.337], [0.0, 1.837, 3.343], [1.591, 0.919, 4.011], [1.591, 0.919, 0.669], [0.0, 1.837, 6.686], [0.0, 1.837, 8.691], [1.591, 0.919, 9.36], [1.591, 0.919, 6.017], [-1.591, 4.593, 1.337], [-1.591, 4.593, 3.343], [0.0, 3.674, 4.011], [0.0, 3.674, 0.669], [-1.591, 4.593, 6.686], [-1.591, 4.593, 8.691], [0.0, 3.674, 9.36], [0.0, 3.674, 6.017], [3.182, 1.837, 1.337], [3.182, 1.837, 3.343], [4.773, 0.919, 4.011], [4.773, 0.919, 0.669], [3.182, 1.837, 6.686], [3.182, 1.837, 8.691], [4.773, 0.919, 9.36], [4.773, 0.919, 6.017], [1.591, 4.593, 1.337], [1.591, 4.593, 3.343], [3.182, 3.674, 4.011], [3.182, 3.674, 0.669], [1.591, 4.593, 6.686], [1.591, 4.593, 8.691], [3.182, 3.674, 9.36], [3.182, 3.674, 6.017]]}, "structure_after_relaxing": {"cell_A": [[6.364, 0.0, 0.0], [-3.182, 5.511, 0.0], [0.0, 0.0, 10.703]], "symbols": ["In", "N", "Ga", "N", "Ga", "N", "Ga", "N", "Ga", "N", "Ga", "N", "Ga", "N", "Ga", "N", "In", "N", "Ga", "N", "Ga", "N", "Ga", "N", "Ga", "N", "In", "N", "Ga", "N", "Ga", "N"], "positions_A": [[0.0, 1.831, 1.398], [0.0, 1.836, 3.53], [1.601, 0.894, 4.103], [1.576, 0.82, 0.508], [0.0, 1.843, 6.684], [0.0, 1.848, 8.648], [1.583, 0.909, 9.303], [1.594, 0.901, 6.061], [-1.578, 4.608, 1.277], [-1.497, 4.659, 3.253], [-0.0, 3.713, 4.037], [0.0, 3.76, 0.583], [-1.575, 4.587, 6.746], [-1.583, 4.582, 8.679], [-0.0, 3.677, 9.344], [-0.0, 3.688, 6.012], [3.182, 1.819, 1.348], [3.182, 1.734, 3.46], [4.763, 0.894, 4.103], [4.788, 0.82, 0.508], [3.182, 1.821, 6.741], [3.182, 1.839, 8.692], [4.781, 0.909, 9.303], [4.77, 0.901, 6.061], [1.578, 4.608, 1.277], [1.497, 4.659, 3.253], [3.182, 3.716, 4.077], [3.182, 3.776, 0.601], [1.575, 4.587, 6.746], [1.583, 4.582, 8.679], [3.182, 3.687, 9.339], [3.182, 3.674, 6.189]]}}, "superlattice_before_relaxing": {"cell_A": [[6.364, 0.0, 0.0], [-3.182, 5.511, 0.0], [0.0, 0.0, 32.127]], "symbols": ["In", "N", "Al", "N", "Al", "N", "In", "N", "Al", "N", "In", "N", "Al", "N", "Al", "N", "Al", "N", "Al", "N", "Al", "N", "In", "N", "Al", "N", "Al", "N", "In", "N", "In", "N", "In", "N", "Al", "N", "Al", "N", "In", "N", "Al", "N", "Al", "N", "Al", "N", "Al", "N", "In", "N", "Ga", "N", "Ga", "N", "Ga", "N", "Ga", "N", "Ga", "N", "Ga", "N", "Ga", "N", "In", "N", "Ga", "N", "Ga", "N", "Ga", "N", "Ga", "N", "In", "N", "Ga", "N", "Ga", "N", "In", "N", "Ga", "N", "Ga", "N", "Ga", "N", "In", "N", "Ga", "N", "Ga", "N", "In", "N"], "positions_A": [[0.008, 1.855, 1.42], [0.012, 1.689, 3.514], [1.591, 0.891, 4.064], [1.73, 0.857, 0.769], [-0.011, 1.829, 6.64], [-0.012, 1.976, 8.561], [1.614, 0.923, 9.341], [1.591, 0.894, 5.998], [-1.586, 4.609, 1.392], [-1.698, 4.679, 3.277], [-0.011, 3.7, 4.064], [-0.028, 3.817, 0.605], [-1.595, 4.57, 6.647], [-1.496, 4.513, 8.54], [-0.036, 3.678, 9.337], [-0.107, 3.606, 6.138], [3.167, 1.819, 1.497], [3.17, 1.823, 3.412], [4.774, 0.91, 4.026], [4.624, 0.866, 0.835], [3.201, 1.847, 6.518], [3.184, 1.871, 8.37], [4.736, 0.965, 9.425], [4.786, 1.03, 5.917], [1.562, 4.599, 1.389], [1.7, 4.663, 3.299], [3.199, 3.689, 3.95], [3.177, 3.654, 0.922], [1.639, 4.585, 6.715], [1.485, 4.517, 8.807], [3.218, 3.635, 9.487], [3.321, 3.622, 5.854], [0.008, 1.855, 12.136], [0.012, 1.689, 14.23], [1.591, 0.891, 14.78], [1.73, 0.857, 11.485], [-1.586, 4.609, 12.108], [-1.698, 4.679, 13.992], [-0.011, 3.7, 14.779], [-0.028, 3.817, 11.32], [3.167, 1.819, 12.213], [3.17, 1.823, 14.128], [4.774, 0.91, 14.741], [4.624, 0.866, 11.551], [1.562, 4.599, 12.105], [1.7, 4.663, 14.014], [3.199, 3.689, 14.666], [3.177, 3.654, 11.638], [0.0, 1.831, 17.471], [0.0, 1.836, 19.603], [1.601, 0.894, 20.177], [1.576, 0.82, 16.581], [0.0, 1.843, 22.758], [0.0, 1.848, 24.721], [1.583, 0.909, 25.376], [1.594, 0.901, 22.134], [-1.578, 4.608, 17.35], [-1.497, 4.659, 19.326], [-0.0, 3.713, 20.11], [0.0, 3.76, 16.656], [-1.575, 4.587, 22.819], [-1.583, 4.582, 24.752], [-0.0, 3.677, 25.417], [0.0, 3.688, 22.085], [3.182, 1.819, 17.421], [3.182, 1.734, 19.533], [4.763, 0.894, 20.177], [4.788, 0.82, 16.581], [3.182, 1.821, 22.814], [3.182, 1.839, 24.766], [4.781, 0.909, 25.376], [4.77, 0.901, 22.134], [1.578, 4.608, 17.35], [1.497, 4.659, 19.326], [3.182, 3.716, 20.15], [3.182, 3.776, 16.674], [1.575, 4.587, 22.819], [1.583, 4.582, 24.752], [3.182, 3.687, 25.412], [3.182, 3.674, 22.262], [0.0, 1.831, 28.174], [0.0, 1.836, 30.306], [1.601, 0.894, 30.879], [1.576, 0.82, 27.284], [-1.578, 4.608, 28.053], [-1.497, 4.659, 30.029], [-0.0, 3.713, 30.813], [0.0, 3.76, 27.359], [3.182, 1.819, 28.124], [3.182, 1.734, 30.236], [4.763, 0.894, 30.879], [4.788, 0.82, 27.284], [1.578, 4.608, 28.053], [1.497, 4.659, 30.029], [3.182, 3.716, 30.853], [3.182, 3.776, 27.377]]}, "superlattice_after_relaxing": {"cell_A": [[6.364, 0.0, 0.0], [-3.182, 5.511, 0.0], [0.0, 0.0, 32.127]], "symbols": ["In", "N", "Al", "N", "Al", "N", "In", "N", "Al", "N", "In", "N", "Al", "N", "Al", "N", "Al", "N", "Al", "N", "Al", "N", "In", "N", "Al", "N", "Al", "N", "In", "N", "In", "N", "In", "N", "Al", "N", "Al", "N", "In", "N", "Al", "N", "Al", "N", "Al", "N", "Al", "N", "In", "N", "Ga", "N", "Ga", "N", "Ga", "N", "Ga", "N", "Ga", "N", "Ga", "N", "Ga", "N", "In", "N", "Ga", "N", "Ga", "N", "Ga", "N", "Ga", "N", "In", "N", "Ga", "N", "Ga", "N", "In", "N", "Ga", "N", "Ga", "N", "Ga", "N", "In", "N", "Ga", "N", "Ga", "N", "In", "N"], "positions_A": [[0.023, 1.836, 1.354], [0.03, 1.696, 3.46], [1.608, 0.907, 4.032], [1.747, 0.842, 0.7], [0.001, 1.842, 6.614], [-0.008, 1.98, 8.532], [1.613, 0.926, 9.325], [1.601, 0.908, 5.964], [-1.57, 4.625, 1.405], [-1.683, 4.693, 3.273], [0.008, 3.701, 4.025], [0.02, 3.85, 0.721], [-1.584, 4.581, 6.61], [-1.495, 4.523, 8.502], [-0.038, 3.684, 9.298], [-0.096, 3.615, 6.102], [3.196, 1.808, 1.423], [3.195, 1.825, 3.356], [4.795, 0.929, 4.006], [4.654, 0.841, 0.715], [3.21, 1.855, 6.497], [3.181, 1.869, 8.346], [4.739, 0.971, 9.396], [4.798, 1.047, 5.892], [1.609, 4.622, 1.421], [1.727, 4.685, 3.306], [3.22, 3.692, 3.927], [3.199, 3.672, 0.925], [1.649, 4.596, 6.678], [1.483, 4.525, 8.77], [3.218, 3.642, 9.444], [3.331, 3.624, 5.829], [-0.017, 1.867, 12.117], [-0.022, 1.694, 14.216], [1.572, 0.869, 14.694], [1.708, 0.856, 11.476], [-1.605, 4.596, 12.075], [-1.718, 4.641, 13.962], [-0.024, 3.703, 14.801], [-0.049, 3.816, 11.274], [3.152, 1.827, 12.182], [3.153, 1.83, 14.099], [4.743, 0.865, 14.68], [4.607, 0.866, 11.521], [1.541, 4.59, 12.053], [1.666, 4.633, 13.948], [3.156, 3.697, 14.651], [3.16, 3.653, 11.589], [-0.021, 1.726, 17.477], [-0.01, 1.819, 19.62], [1.592, 0.893, 20.206], [1.585, 0.764, 16.552], [-0.003, 1.849, 22.785], [0.002, 1.857, 24.75], [1.58, 0.916, 25.411], [1.593, 0.907, 22.166], [-1.623, 4.587, 17.412], [-1.53, 4.656, 19.379], [-0.01, 3.703, 20.109], [-0.019, 3.719, 16.895], [-1.573, 4.591, 22.845], [-1.578, 4.592, 24.781], [0.002, 3.684, 25.447], [-0.003, 3.688, 22.1], [3.165, 1.81, 17.401], [3.173, 1.723, 19.527], [4.753, 0.893, 20.207], [4.741, 0.762, 16.543], [3.178, 1.821, 22.857], [3.183, 1.843, 24.808], [4.788, 0.917, 25.41], [4.763, 0.907, 22.167], [1.586, 4.587, 17.41], [1.508, 4.657, 19.378], [3.171, 3.69, 20.204], [3.163, 3.764, 16.601], [1.567, 4.591, 22.845], [1.581, 4.592, 24.781], [3.184, 3.699, 25.432], [3.179, 3.673, 22.31], [0.006, 1.847, 28.234], [0.011, 1.851, 30.386], [1.642, 0.896, 30.889], [1.572, 0.833, 27.322], [-1.574, 4.616, 28.08], [-1.493, 4.658, 30.056], [0.012, 3.749, 30.864], [0.006, 3.767, 27.393], [3.189, 1.839, 28.124], [3.196, 1.762, 30.23], [4.748, 0.895, 30.897], [4.805, 0.833, 27.321], [1.587, 4.617, 28.08], [1.516, 4.66, 30.056], [3.193, 3.722, 30.913], [3.188, 3.795, 27.394]]}, "run_times": ["r²SCAN+rVV10 relaxation of the 32-atom cell in our DFT code, 2 runs (32 atoms): 16 to 26 s each on 16 vCPUs (AMD EPYC).", "HSE06 levels of the 32-atom cell in our DFT code, 2 runs (32 atoms): 35 to 38 s each on 16 vCPUs (AMD EPYC, Intel Xeon).", "r²SCAN+rVV10 relaxation of a random cell of 256 atoms in our DFT code, 18 runs (256 atoms): 134 to 460 s each on 32 vCPUs (AMD EPYC, Intel Xeon).", "HSE06 levels of a random cell of 256 atoms in our DFT code, 6 runs (256 atoms): 118 to 379 s each on 32 vCPUs (Intel Xeon).", "HSE06 levels of a random cell of 256 atoms in our DFT code, 6 runs (256 atoms): 13 to 16 s each on one H100.", "HSE06 levels of a random cell of 256 atoms in our DFT code, 6 runs (256 atoms): 16 to 20 s each on one H200."]}